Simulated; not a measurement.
{"formula": "EuMg3SiN4", "space_group": "I4_1/a", "property": "magnetic ground state among collinear orders", "method": {"name": "r²SCAN", "program": "dft", "known_error": "On compounds whose moments are Eu's in our tests, it told rightly whether a magnet has a net moment or is an antiferromagnet in 40 of 65, gave a net moment to 25 of the 51 antiferromagnets, and gave moments to all 6 that have no magnetic order. Its competing phases and elements may have used any of our builds. Put on one zero, their energies agreed within 0.13 meV per atom in nine of ten, but about one magnetic run in fifty ended in another state."}, "notes": ["The moments are spins alone, and a site's is that within a sphere whose radius is about 0.4 of its atom's shortest bond.", "r²SCAN can make the volume of a compound of divalent Eu 5% too small.", "r²SCAN puts europium's filled 4f states too high, so the real gap may be much wider than r²SCAN's."], "caution": "Some of these results are doubtful; see the notes after them.", "values": {"magnetic_order": "ferromagnetic", "kind_of_order_is_decided_in_this_method": true, "net_moment_μB_per_formula_unit": 7.0, "magnetisation_T": 0.73, "site_moments_μB": {"Eu": 6.77}, "list_of_orders": [{"order": "parallel spins", "energy_meV_per_magnetic_atom": 0}, {"order": "spins opposed in none of the Eu–Eu pairs at 3.41 Å, all at 5.75 Å and all at 5.79 Å", "energy_meV_per_magnetic_atom": 4.5}, {"order": "spins opposed in 1/4 of the Eu–Eu pairs at 3.41 Å, 1/4 at 5.75 Å and 1/4 at 5.79 Å", "energy_meV_per_magnetic_atom": 6.8}, {"order": "spins opposed in 1/4 of the Eu–Eu pairs at 3.41 Å, 1/4 at 5.75 Å and none at 5.79 Å", "energy_meV_per_magnetic_atom": 8.1}, {"order": "spins opposed in all of the Eu–Eu pairs at 3.41 Å, none at 5.75 Å and all at 5.79 Å", "energy_meV_per_magnetic_atom": 23}]}, "structure": {"origin_choice": 2, "cell": {"a": 11.492, "c": 13.536}, "sites": [["Eu", "16f", 0.2291, 0.0126, 0.4116], ["Mg", "16f", -0.003, 0.1146, 0.3209], ["Mg", "16f", 0.0185, 0.089, 0.0603], ["Mg", "16f", 0.0277, 0.0949, 0.5616], ["Si", "16f", 0.0382, 0.0711, 0.8045], ["N", "16f", 0.0399, 0.4006, 0.9151], ["N", "16f", 0.053, 0.4257, 0.6994], ["N", "16f", 0.0828, 0.4238, 0.1853], ["N", "16f", 0.0954, 0.4163, 0.4511]], "relaxed_in": "r²SCAN", "starting_structure": "a measured one from the Crystallography Open Database"}, "ground_state": {"method": "r²SCAN", "program": "dft", "energy_above_hull_meV_per_atom": 0}, "notes_on_the_results": {"notes": ["By their coarse meshes of k-points, the list's energies can be several meV off.", "This is the lowest state found from 25 collinear starts. The list's distances and energies, per Eu, are from rougher runs with fewer k-points, on the structure relaxed from parallel spins. With the full k-points, and relaxed only where that promised a gain, the best other state lies 4.5 meV per Eu higher. The list leaves out further states, from +8.2 up."]}}